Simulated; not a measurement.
{"series": "H in place of O, in a stack of monoclinic HfO₂(010) between Mo(110) electrodes with 5.6 more O per nm², by its depth", "what_changes": "its depth", "about": "These values are gathered from the members' own records, and the series may have further members that aren't given here. A pair of members is compared in the methods that have both. The methods disagree on it if two put it in opposite orders, each by more than any stated margin, and it's otherwise too close to tell if one is within that margin. Signs are counted likewise. A percentage is null where the mean size is within the margin. Agreement between methods doesn't show that they're right.", "quantities": [{"quantity": "the formation energy at the electrode's Fermi level, with atoms from their elements, in eV", "methods_and_checks": ["Plane-wave PAW DFT, with waves that fade out about a cutoff of 510 eV and end at 561, a shifted 2×2×1 k-mesh and 0.2 eV of Gaussian smearing, extrapolated to none. The meta-GGA r²SCAN relaxed all the atoms, and so did the screened hybrid HSE06 for a defect that was put over 3.5 Å into the oxide. The other values, with the meta-GGA LAK's and the GGA PBEsol's, are single points on r²SCAN's structures. Each functional's last run had a search for lower electronic states, and a free spin unless a note says otherwise. A hybrid gives the oxide the widest gap of these, and is the least suited to the metal. Against 10 measured barriers for electrons, in stacks with stoichiometric interfaces, HSE06 was 1.34 eV off on average (42% of their size), mostly too low. That failed our check, as it did no better between like cases than predicting no change. Against 8 measured barriers for electrons, in stacks with oxidised interfaces, HSE06 was 0.80 eV off on average (25% of their size), mostly too low. That failed our check, as it did no better between like cases than predicting no change. A defect's shift of the barrier had the measured sign in 9 of 9 cases in HSE06, as a median over sites, though 7 of those medians were under 0.1 eV. No formation energy or size of a shift was checked. The cell is neutral, so any charge on the defect comes from the electrodes, whose Fermi level sets it. Every value is for this cell's 9.4 × 10¹³ defects per cm², with no correction to a lone defect. Inside the oxide that density favours smaller charges, lowers a positive defect's levels and raises a negative one's. No value has vibrations or temperature."], "members": [{"member": "1.8 Å from the electrode's outer plane at interface 1, where O79 had two Hf and one Mo", "HSE06": 3.88, "LAK": 4.07, "r²SCAN": 4.18, "PBEsol": 4.0}, {"member": "9.8 Å from the electrode's outer plane at interface 1, in the monoclinic HfO₂, where O154 had three Hf", "note": "Its charge state is +1 in HSE06, LAK and r²SCAN.", "HSE06": 5.1, "LAK": 5.27, "r²SCAN": 5.31}], "agreement": {"margin": 0.05, "all methods": {"on_each_member's_sign": {"agree": 2, "disagree": 0}, "on_each_pair's_order": {"agree": 1, "disagree": 0}}, "LAK against HSE06": {"on_each_member's_sign": {"agree": 2, "disagree": 0}, "on_each_pair's_order": {"agree": 1, "disagree": 0}, "mean_difference": 0.18, "mean_absolute_difference_as_percent_of_the_mean_size": 4.0, "mean_absolute_difference_in_changes_between_members_as_percent_of_their_mean_size": 1.6}, "r²SCAN against HSE06": {"on_each_member's_sign": {"agree": 2, "disagree": 0}, "on_each_pair's_order": {"agree": 1, "disagree": 0}, "mean_difference": 0.255, "mean_absolute_difference_as_percent_of_the_mean_size": 5.7, "mean_absolute_difference_in_changes_between_members_as_percent_of_their_mean_size": 7.4}}}]}